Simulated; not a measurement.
{"formula": "HfZrCN", "space_group": "R3m", "property": "Bader charges", "method": {"name": "r²SCAN, with Bader's analysis of the density", "program": "our DFT code", "known_error": "In our tests on over 100 crystals, our DFT code's and VASP's mean charges of an element differed by 0.01 e in the median, and by about 0.3 e at most, in perchlorates, where our DFT code's match a calculation with all the electrons."}, "notes": ["A Bader charge is not an oxidation state: in a salt it's usually smaller, and in an alloy it also counts how the atoms share the space.", "Our own script averages the atoms' charges, and gives any maximum of the density on a bond between two like atoms of a non-metal or metalloid to those atoms.", "Electrons between the atoms, as in an electride, count as an atom's unless the density has a maximum there.", "The values leave out spin–orbit coupling."], "values": {"mean_charges_e": {"Hf": 2.1, "Zr": 2.01, "C": -2.18, "N": -1.92}, "mean_basin_volumes_Å3": {"Hf": 11.1, "Zr": 11.4, "C": 13.9, "N": 12.9}}, "structure": {"cell": {"a": 3.264, "c": 16.015}, "sites": [["Hf", "3a", 0, 0, 0], ["Zr", "3a", 0, 0, 0.4977], ["C", "3a", 0, 0, 0.7473], ["N", "3a", 0, 0, 0.2506]], "relaxed_in": "r²SCAN", "starting_structure": "a calculated one from the Materials Project"}, "ground_state": {"method": "r²SCAN", "program": "our DFT code", "energy_above_hull_meV_per_atom": 8, "magnetic_order": "none"}, "run_times": {"this_property": ["Our DFT code, r²SCAN single point with Bader charges (4 atoms, 4,000 k-points): 27 s on 4 vCPUs (AMD EPYC)."]}}